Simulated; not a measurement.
{"formula": "Ag2GeS3", "space_group": "Cmc2_1", "property": "formation and cohesive energy", "units": {"formation energy": "eV per atom", "cohesive energy": "eV per atom"}, "notes": ["These energies are for 0 K, without zero-point motion, and without spin–orbit coupling unless their method names it.", "The starting structure is a calculated one from the Materials Project, with 12 atoms in the primitive cell.", "A method without structure_from relaxed the crystal itself. Its time sums all of its runs on this crystal, with any search of magnetic orders. A method with structure_from starts from that ground state, whose runs its time leaves out, and so does one with relaxed_again_from, which then relaxes the crystal by its own method. Runs on elements and free atoms, which many crystals share, are mostly left out too. Machines differ, so like runs' times can differ severalfold. K-points are counted before symmetry."], "calculated": {"the local density approximation": [{"method": "LDA", "program": "our DFT code", "notes": ["Its PAW files were made for PBE, and in tests two programs' LDA formation energies typically differed by 0.01 eV per atom, and by 0.02 in oxides."], "values": {"formation energy": -0.23}, "vCPU_hours": 0.32, "longest_run": "Our DFT code, LDA single point with band energies (12 atoms, 90 k-points, bands at 101 k-points): 1.8 min on 4 vCPUs (Intel Xeon)"}], "GGAs": [{"method": "BLYP", "program": "our DFT code", "values": {"formation energy": -0.257}, "vCPU_hours": 0.24, "longest_run": "Our DFT code, BLYP single point with band energies (12 atoms, 96 k-points, bands at 93 k-points): 41 s on 4 vCPUs (Intel Xeon)"}, {"method": "PBE", "program": "VASP 6.6.1", "values": {"formation energy": -0.223}}, {"method": "PBE", "program": "our DFT code", "values": {"formation energy": -0.229}, "vCPU_hours": 0.19, "longest_run": "Our DFT code, PBE single point with band energies (12 atoms, 96 k-points, bands at 92 k-points): 44 s on 4 vCPUs (Intel Xeon)"}, {"method": "PBEsol", "program": "our DFT code", "values": {"formation energy": -0.228}, "vCPU_hours": 0.22, "longest_run": "Our DFT code, PBEsol single point (12 atoms, 36 k-points, spin-polarised): 58 s on 4 vCPUs (Intel Xeon)"}, {"method": "PBEsol", "program": "VASP 6.6.1", "values": {"formation energy": -0.224}}, {"method": "revPBE", "program": "our DFT code", "values": {"formation energy": -0.198}, "vCPU_hours": 0.25, "longest_run": "Our DFT code, revPBE single point (12 atoms, 36 k-points, spin-polarised): 59 s on 4 vCPUs (Intel Xeon)"}, {"method": "RPBE", "program": "our DFT code", "values": {"formation energy": -0.202}, "vCPU_hours": 0.34, "longest_run": "Our DFT code, RPBE single point with band energies (12 atoms, 96 k-points, bands at 92 k-points): 2.3 min on 4 vCPUs (Intel Xeon)"}], "GGAs with dispersion forces": [{"method": "BEEF-vdW", "program": "VASP 6.6.1", "values": {"formation energy": -0.231}}, {"method": "optB86b-vdW", "program": "VASP 6.6.1", "values": {"formation energy": -0.218}}, {"method": "optB88-vdW", "program": "VASP 6.6.1", "values": {"formation energy": -0.24}}, {"method": "PBE+D3", "program": "our DFT code", "values": {"formation energy": -0.216}, "vCPU_hours": 0.18, "longest_run": "Our DFT code, PBE+D3 single point with band energies (12 atoms, 96 k-points, bands at 96 k-points): 44 s on 4 vCPUs (Intel Xeon)"}, {"method": "rev-vdW-DF2", "program": "VASP 6.6.1", "values": {"formation energy": -0.225}}, {"method": "revPBE+D3", "program": "our DFT code", "values": {"formation energy": -0.195}, "vCPU_hours": 0.19, "longest_run": "Our DFT code, revPBE+D3 single point with band energies (12 atoms, 105 k-points, bands at 100 k-points): 44 s on 4 vCPUs (Intel Xeon)"}, {"method": "rVV10", "program": "VASP 6.6.1", "values": {"formation energy": -0.23}}, {"method": "vdW-DF-cx", "program": "VASP 6.6.1", "values": {"formation energy": -0.207}}, {"method": "vdW-DF2", "program": "VASP 6.6.1", "values": {"formation energy": -0.285}}, {"method": "vdW-DF3-opt2", "program": "VASP 6.6.1", "values": {"formation energy": -0.225}}], "meta-GGAs": [{"method": "LAK", "program": "VASP 6.6.1", "values": {"formation energy": -0.384}}, {"method": "MS2", "program": "VASP 6.6.1", "values": {"formation energy": -0.188}}, {"method": "OFR2", "program": "VASP 6.6.1", "notes": ["In our tests this functional took one or more elements, which it isn't run on, to energies that seem too low by over 0.1 eV per atom. A compound could do the same."], "values": {"formation energy": -0.24}}, {"method": "revTPSS", "program": "VASP 6.6.1", "notes": ["In our tests this functional took one or more elements, which it isn't run on, to energies that seem too low by over 0.1 eV per atom. A compound could do the same."], "values": {"formation energy": -0.135}}, {"method": "r²SCAN", "program": "our DFT code", "values": {"formation energy": -0.296, "cohesive energy": 3.38}, "vCPU_hours": 0.23, "longest_run": "Our DFT code, r²SCAN single point (12 atoms, 36 k-points, spin-polarised): 37 s on 4 vCPUs (Intel Xeon)"}, {"method": "r²SCAN", "program": "VASP 6.6.1", "values": {"formation energy": -0.296, "cohesive energy": 3.36}}, {"method": "r²SCAN", "program": "ABINIT 10.8.3", "values": {"formation energy": -0.29}}, {"method": "r²SCAN+D3", "program": "our DFT code", "values": {"formation energy": -0.284}, "vCPU_hours": 0.25, "longest_run": "Our DFT code, r²SCAN+D3 single point (12 atoms, 36 k-points, spin-polarised): 32 s on 4 vCPUs (Intel Xeon)"}, {"method": "r²SCAN+D4", "program": "our DFT code", "values": {"formation energy": -0.295}, "vCPU_hours": 0.31, "longest_run": "Our DFT code, r²SCAN+D4 single point (12 atoms, 192 k-points): 82 s on 4 vCPUs (Intel Xeon)"}, {"method": "r²SCAN+rVV10", "program": "our DFT code", "values": {"formation energy": -0.281, "cohesive energy": 3.55}, "vCPU_hours": 0.23, "longest_run": "Our DFT code, r²SCAN+rVV10 single point with band energies (12 atoms, 96 k-points, bands at 11 k-points): 45 s on 4 vCPUs (Intel Xeon)"}, {"method": "r²SCAN-L", "program": "VASP 6.6.1", "notes": ["In our tests this functional took one or more elements, which it isn't run on, to energies that seem too low by over 0.1 eV per atom. A compound could do the same."], "values": {"formation energy": -0.279}}, {"method": "SCAN", "program": "VASP 6.6.1", "values": {"formation energy": -0.275}}], "hybrid functionals": [{"method": "B3LYP", "program": "our DFT code", "values": {"formation energy": -0.333}, "vCPU_hours": 2.7, "longest_run": "Our DFT code, B3LYP single point (12 atoms, 36 k-points, spin-polarised): 2.3 min on 16 vCPUs (Intel Xeon)"}, {"method": "HSE06", "program": "our DFT code", "values": {"formation energy": -0.313}, "vCPU_hours": 1.9, "longest_run": "Our DFT code, HSE06 single point (12 atoms, 36 k-points, spin-polarised): 1.8 min on 16 vCPUs (Intel Xeon)"}, {"method": "HSE06", "program": "VASP 6.6.1", "values": {"formation energy": -0.308}}, {"method": "HSE06+D3", "program": "our DFT code", "values": {"formation energy": -0.282}, "vCPU_hours": 2.0, "longest_run": "Our DFT code, HSE06+D3 single point (12 atoms, 36 k-points, spin-polarised): 1.9 min on 16 vCPUs (Intel Xeon)"}, {"method": "HSEsol", "program": "our DFT code", "values": {"formation energy": -0.309}, "vCPU_hours": 3.4, "longest_run": "Our DFT code, HSEsol relaxation (12 atoms, 36 k-points, 5 steps): 3.7 min on 16 vCPUs (Intel Xeon)"}, {"method": "PBE0", "program": "our DFT code", "values": {"formation energy": -0.32}, "vCPU_hours": 2.4, "longest_run": "Our DFT code, PBE0 single point (12 atoms, 36 k-points, spin-polarised): 2.3 min on 16 vCPUs (Intel Xeon)"}, {"method": "r²SCAN0", "program": "our DFT code", "values": {"formation energy": -0.368}, "vCPU_hours": 2.4, "longest_run": "Our DFT code, r²SCAN0 relaxation (12 atoms, 36 k-points, 7 steps): 2.3 min on 16 vCPUs (Intel Xeon)"}, {"method": "r²SCANh", "program": "our DFT code", "values": {"formation energy": -0.325}, "vCPU_hours": 2.1, "longest_run": "Our DFT code, r²SCANh single point (12 atoms, 36 k-points, spin-polarised): 97 s on 16 vCPUs (Intel Xeon)"}]}, "without_a_value": [{"methods": ["AM05 in VASP"], "why": "It ran, and gave no value of this that we count. Its report says: Elemental S couldn't be calculated in AM05, so there is no formation energy."}]}